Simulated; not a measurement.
{"material": "amorphous Bi₆₁Zr₃₁Ba₈ oxide", "nominal_atomic_percent": {"Ba": 3.06, "Bi": 23.33, "O": 61.76, "Zr": 11.85}, "how_its_cells_were_made": "The learned potential PET-MAD-S 1.6 cooled 6 melts of about 101 atoms (starting temperature 4000 to 4400 K) at 87 to 96 K/ps, with its pressure corrected to DFT's, to 45% of their starting temperature, and then to 300 K in a few ps. VASP, in r²SCAN+rVV10 without spin, then relaxed each glass's atoms and volume at 0 K. Springs kept the hot anions from pairing. So fast a quench leaves more disorder than a real glass has, and the composition may really crystallise or unmix.", "cell": "Number 4 of 6. One cell's values scatter about the glass's.", "atoms_in_the_cell": {"Ba": 3, "Bi": 22, "O": 60, "Zr": 12}, "structure": {"method": "A learned potential's quench, last relaxed in r²SCAN+rVV10 by our DFT code.", "cubic_cell_side_angstrom": 11.924, "positions_angstrom": {"Ba": [[8.6, 11.68, 3.65], [2.52, 2.91, 5.75], [10.73, 4.53, 11.54]], "Bi": [[0.86, 0.87, 1.31], [10.43, 8.56, 0.6], [10.14, 0.69, 10.77], [10.65, 1.33, 7.18], [5.17, 7.11, 9.12], [2.51, 7.11, 6.78], [7.34, 6.27, 11.73], [11.41, 5.35, 6.15], [6.18, 8.97, 6.2], [1.73, 1.58, 9.95], [2.79, 4.3, 0.61], [11.27, 3.16, 3.36], [4.6, 6.12, 3.68], [10.24, 7.13, 9.18], [0.08, 10.05, 9.37], [4.69, 9.38, 0.21], [7.82, 2.35, 0.85], [3.66, 10.79, 8.01], [4.62, 1.14, 1.43], [9.73, 8.25, 5.2], [1.09, 7.93, 3.27], [8.11, 3.48, 9.03]], "O": [[10.16, 3.42, 6.35], [7.8, 1.94, 5.04], [0.03, 7.48, 5.02], [5.89, 7.54, 4.5], [8.07, 3.72, 3.23], [4.24, 4.61, 11.08], [9.28, 7.68, 3.23], [11.92, 11.11, 11.16], [7.59, 11.47, 10.06], [5.96, 11.82, 8.04], [2.9, 7.39, 3.96], [0.49, 4.33, 4.63], [5.98, 4.97, 8.96], [7.73, 9.3, 4.69], [1.43, 5.09, 7.02], [6.25, 4.51, 4.85], [5.73, 11.25, 0.14], [3.92, 5.47, 5.58], [11.38, 0.3, 2.91], [6.42, 1.01, 2.6], [6.53, 8.7, 11.47], [1.36, 5.05, 11.17], [3.92, 1.42, 9.58], [7.23, 3.64, 6.95], [4.59, 3.03, 2.52], [1.26, 7.35, 8.58], [1.13, 2.66, 2.43], [10.28, 11.04, 8.33], [6.32, 2.28, 9.14], [8.6, 1.5, 8.06], [5.84, 1.92, 11.78], [5.39, 9.13, 2.15], [8.76, 0.23, 0.6], [2.58, 2.26, 0.09], [7.77, 11.65, 6.31], [8.83, 2.55, 10.9], [6.04, 6.97, 7.2], [0.84, 0.77, 5.63], [1.66, 11.27, 8.71], [4.39, 10.68, 9.94], [1.49, 9.92, 3.75], [11.3, 5.29, 9.01], [8.2, 9.75, 1.82], [4.48, 3.38, 7.37], [9.18, 6.89, 0.73], [6.98, 6.51, 2.18], [3.96, 8.66, 7.89], [9.32, 9.48, 11.03], [11.49, 1.94, 8.96], [8.22, 4.57, 0.72], [9.33, 5.55, 4.69], [10.53, 10.21, 4.93], [7.75, 9.12, 7.69], [11.32, 7.49, 10.94], [8.71, 6.02, 10.03], [3.59, 5.91, 8.36], [10.75, 4.85, 2.19], [2.32, 3.44, 9.09], [11.35, 1.89, 0.21], [5.22, 1.7, 5.37]], "Zr": [[7.1, 8.39, 2.91], [4.47, 3.47, 9.4], [5.68, 0.41, 10.1], [8.42, 3.87, 5.29], [6.68, 1.43, 6.81], [6.09, 2.63, 3.85], [7.77, 10.43, 11.92], [8.22, 10.98, 8.13], [0.23, 11.26, 4.46], [1.4, 5.41, 9.16], [8.88, 5.61, 2.6], [5.52, 4.94, 6.77]]}}, "density": {"method": "The volume that VASP's r²SCAN+rVV10 gave after the learned potential's quench.", "known_error": "It was 4% from the measured density (root mean square) in 45 oxide glasses and dense films.", "g_per_cm3": 6.92}, "thermal_conductivity": {"method": "Calculated by the harmonic theory of Allen and Feldman, in r²SCAN+rVV10 without spin, by our plane-wave PAW DFT code. That relaxed the cell's atoms again at its volume, to 0.003 eV/Å, and found its force constants by perturbation theory, at 500 eV and Γ. They were interpolated to 4×4×4 wavevectors, with the long-ranged forces of the Born charges. A mode's diffusivity sums its couplings to the others by the heat flux, and we gave that sum's delta function a Gaussian's standard deviation of 0.88 meV, which is four spacings of the lower half of the modes. The modes have Bose–Einstein statistics, and the structure is frozen at every temperature. Anharmonicity, the long free paths of sound waves, any electrons' heat and a film's interfaces are left out.", "known_error": "It usually reads low, and it failed its check on films. For about 55 bulk oxide glasses at room temperature, it gave a median 0.8 of the measured value, and 0.65 to 1.1 for eight in ten. About a quarter of those were measured as diffusivities, which we multiplied by our own heat capacities. For 19 oxide and nitride films the median was 0.8 too, but that range was 0.5 to 1.6, and it predicted the changes between one laboratory's films no better than assuming none. In–Zn and In–Ga–Zn oxides read 0.45 to 0.75, and no oxide of Hf or Zr could be checked. Other temperatures are nearly unchecked, and the cold values can be much lower still, as Si₃N₄'s was at 100 K.", "cautions": ["Some of these results are doubtful; see the notes after them."], "at_300_k_w_per_m_k": 0.48, "along_x_y_and_z_at_300_k_w_per_m_k": [0.467, 0.484, 0.488], "by_temperature_w_per_m_k": {"100 K": 0.265, "150 K": 0.346, "200 K": 0.407, "250 K": 0.45, "300 K": 0.48, "400 K": 0.516, "500 K": 0.536, "600 K": 0.547}, "notes_on_the_results": {"cautions": ["In this cell, some interpolated modes away from Γ are imaginary, and are left out."]}}, "dielectric_response": {"method": "Perturbation theory in r²SCAN+rVV10 by our DFT code, on a shifted 2×2×2 mesh, with the ions' part from the harmonic modes at Γ. One soft mode can dominate that part in a cell.", "known_error": "These weren't themselves checked against measurements. In 356 oxide cells both constants were a median 2% above those of a method in VASP, whose static constant erred by about 25% against measured oxides. That one was 1.6 to 1.8 times too high for five of nine films with much La or Zr, and only 0.4 to 0.6 of the four highest measured constants, those of Nb₂O₅, SrTa₂O₆, LaLuO₃ and a bismuth borate.", "electronic_dielectric_constant": 4.56, "static_dielectric_constant": 23.2, "mean_born_charges_e": {"Ba": 2.85, "Bi": 3.75, "O": -2.48, "Zr": 4.82}}, "run_times": ["r²SCAN+rVV10 relaxation, perturbation theory with a field and Allen–Feldman sums in our DFT code (97 atoms): 709 s on 16 vCPUs (AMD EPYC)."]}